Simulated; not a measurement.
{"formula": "Ir2PdZn9", "space_group": "P4/mmm", "property": "Bader charges", "method": {"name": "r²SCAN, with Bader's analysis of the density", "program": "our DFT code", "known_error": "In our tests on over 100 crystals, our DFT code's and VASP's mean charges of an element differed by 0.01 e in the median, and by about 0.3 e at most, in perchlorates, where our DFT code's match a calculation with all the electrons."}, "notes": ["Sites are numbered by element in the order of the structure's list, and are given only where an element's atoms differ by 0.05 e or more.", "A Bader charge is not an oxidation state: in a salt it's usually smaller, and in an alloy it also counts how the atoms share the space.", "Our own script averages the atoms' charges, and gives any maximum of the density on a bond between two like atoms of a non-metal or metalloid to those atoms.", "Electrons between the atoms, as in an electride, count as an atom's unless the density has a maximum there.", "The values leave out spin–orbit coupling."], "structure": {"cell": {"a": 3.79, "c": 11.437}, "sites": [["Ir", "2g", 0, 0, 0.3372], ["Pd", "1a", 0, 0, 0], ["Zn", "1c", 0.5, 0.5, 0], ["Zn", "2e", 0, 0.5, 0.5], ["Zn", "2h", 0.5, 0.5, 0.3323], ["Zn", "4i", 0, 0.5, 0.17]], "relaxed_in": "r²SCAN", "starting_structure": "a calculated one from the Alexandria database"}, "values": {"mean_charges_e": {"Ir": -1.02, "Pd": -0.61, "Zn": 0.29}, "charges_of_unlike_sites_e": {"Zn1": 0.18, "Zn2": 0.33, "Zn3": 0.35, "Zn4": 0.28}, "mean_basin_volumes_Å3": {"Ir": 19.7, "Pd": 17.5, "Zn": 11.9}}, "ground_state": {"method": "r²SCAN", "program": "our DFT code", "energy_above_hull_meV_per_atom": 35, "magnetic_order": "none"}, "run_times": {"this_property": ["Our DFT code, r²SCAN single point with Bader charges (12 atoms, 486 k-points): 35 s on 4 vCPUs (AMD EPYC)."]}}